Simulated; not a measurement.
{"material": "amorphous Ga₇Te₇₈Se₁₅", "family": "infrared chalcogenide glasses", "design": {"base": "Te", "second": "Ga", "second_percent": 7, "third": "Se", "third_percent": 15, "fourth": null, "fourth_percent": 0}, "nominal_atomic_percent": {"Ga": 7.0, "Se": 15.0, "Te": 78.0}, "method": "One cell of this glass, which learned potentials quenched from the melt and DFT then relaxed. One cell's values scatter about the glass's. The melts were cooled under a load, which was chosen to bring six trial glasses near their measured densities. So fast a quench leaves more disorder than a real glass has, and the composition may really crystallise or unmix. VASP then calculated the cells in r²SCAN+rVV10 at one k-point, without spin. A cell counts as relaxed if no force is over 0.15 eV/Å. A learned potential proposes how the ions follow a strain or a field, and directions in which it slides are pinned. That can leave one cell's modulus a fifth too high. The moduli are Voigt's averages, an upper bound. Neighbours are counted within 0.4 Å of the sum of their covalent radii but not across four-membered rings, and their means are over the atoms. The mean bond length averages each kind of bond's median. The formation energy is from the elements' crystals and molecules, whose runs had their own cutoff and k-meshes, with no correction. The electrons' responses are plain r²SCAN's. The spectrum is of independent electrons on a finer mesh, with the empty bands raised by HSE06's shift. Tauc's line is fitted where α is 100,000 to 400,000 per cm. The index is at 1550 nm, from that spectrum alone. The index leaves out the defects' absorption, below the Tauc gap or under 0.25 eV in r²SCAN. A nearly gapless cell's index can be a fifth from the others'.", "check_against_measurements": {"summary": "Against measurements on chalcogenide films and glasses, this method's mean error, and its root-mean-square error in a change, were: density 3% low and 4% (32 cases, and 1 with no value); Young's modulus 14% low and 20% (32 cases); index 7% high and 11% (18 cases); dielectric constant κ 4% high and 24% (8 cases, and 2 with no value); Tauc gap 22% low and 29% (27 cases). Over amorphous materials of all sorts, they were 1% high and 2% for 50 bond lengths, and 1% high and 13% for 53 coordination numbers. Between like materials the Tauc gap did no better than predicting no change. There were too few cases to judge dielectric constant κ. No formation energy or thermal conductivity was compared.", "properties": {"density": {"bar": "met", "least_change_taken_as_resolved": "10%"}, "Young's modulus": {"bar": "missed, with an error in a change of 20%, against a bar of 13% and 44% for predicting no change", "least_change_taken_as_resolved": "22%"}, "refractive index": {"bar": "missed, with an error in a change of 11%, against a bar of 3.5% and 22% for predicting no change", "least_change_taken_as_resolved": "13%"}, "mean bond length": {"bar": "missed, with an error in a change of 2.7% among films, against a bar of 2% and 22% for predicting no change", "least_change_taken_as_resolved": "4%"}, "mean coordination number": {"bar": "missed, with an error in a change of 13% (15% among films), against a bar of 10% and 69% for predicting no change", "least_change_taken_as_resolved": "17%"}}, "failed": {"Tauc gap, between like materials": "an error in a change of 29%, against a bar of 9% and 24% for predicting no change"}}, "atoms_in_the_cell": {"Ga": 8, "Se": 15, "Te": 79}, "density_g_per_cm3": 5.508, "youngs_modulus_gpa": 20.45, "mean_coordination": 2.353, "mean_bond_length_angstrom": 2.725, "formation_energy_ev_per_atom": 0.004, "bulk_modulus_gpa": 16.524, "shear_modulus_gpa": 7.903, "failures": [], "structure_from_the_learned_potential": {"cubic_cell_side_angstrom": 15.164, "positions_angstrom": {"Ga": [[3.877, 2.596, 3.106], [3.986, 14.191, 3.584], [7.832, 14.901, 3.868], [15.031, 8.911, 3.944], [5.243, 1.423, 6.509], [11.889, 7.614, 3.28], [13.226, 5.414, 7.387], [12.062, 9.415, 6.267]], "Se": [[11.594, 7.168, 7.116], [10.552, 5.679, 2.898], [5.829, 14.494, 5.216], [1.73, 14.375, 0.664], [2.431, 0.759, 3.461], [6.33, 1.878, 10.515], [7.487, 0.138, 13.556], [12.107, 0.584, 10.076], [14.491, 10.351, 2.05], [14.415, 10.049, 6.044], [10.818, 9.483, 4.256], [2.693, 12.251, 4.136], [14.026, 6.777, 3.807], [10.928, 10.779, 7.908], [5.487, 3.128, 4.857]], "Te": [[10.322, 10.706, 1.332], [14.294, 15.045, 0.652], [7.687, 13.085, 2.005], [9.611, 11.91, 14.035], [9.672, 3.572, 6.548], [2.939, 2.197, 14.698], [8.774, 15.104, 7.907], [8.9, 7.207, 15.083], [6.606, 5.89, 3.83], [1.895, 3.414, 7.407], [6.581, 2.964, 8.233], [14.174, 2.34, 14.549], [12.895, 8.615, 9.877], [11.671, 0.118, 12.592], [6.873, 6.496, 9.704], [8.835, 6.031, 5.655], [3.48, 11.394, 11.497], [13.687, 0.413, 4.002], [3.083, 13.603, 9.819], [11.333, 13.598, 8.893], [12.54, 12.528, 12.758], [13.132, 9.337, 12.541], [7.536, 8.3, 2.93], [4.358, 6.133, 1.129], [13.764, 5.27, 12.574], [4.209, 10.829, 0.941], [9.871, 14.336, 5.386], [2.314, 4.662, 3.087], [0.781, 8.817, 12.915], [5.873, 13.294, 12.714], [11.768, 13.627, 3.068], [13.877, 12.23, 9.059], [9.628, 7.106, 9.619], [13.034, 1.361, 6.606], [6.371, 13.79, 8.497], [3.361, 3.812, 10.859], [5.42, 2.108, 1.035], [6.384, 9.4, 0.012], [14.134, 12.614, 5.008], [2.948, 0.478, 11.872], [0.586, 3.39, 4.949], [14.133, 4.221, 1.452], [7.451, 4.865, 0.36], [3.837, 7.8, 12.654], [0.135, 13.722, 7.297], [6.035, 7.802, 7.377], [10.927, 14.821, 0.625], [3.524, 6.542, 10.195], [0.429, 6.473, 7.185], [11.696, 5.382, 0.577], [12.307, 3.779, 5.389], [3.841, 11.77, 6.355], [7.928, 11.276, 5.608], [2.229, 9.884, 7.74], [0.095, 6.527, 14.543], [12.612, 9.014, 0.938], [12.65, 3.984, 9.501], [2.916, 0.806, 7.456], [9.567, 3.77, 12.218], [2.442, 8.475, 4.153], [3.632, 4.741, 13.736], [9.849, 2.157, 1.013], [2.422, 8.159, 1.398], [8.617, 0.75, 11.405], [6.866, 4.139, 12.892], [1.602, 12.403, 14.176], [0.176, 3.884, 10.516], [4.596, 9.869, 9.216], [7.843, 2.234, 3.056], [0.255, 0.944, 11.217], [5.789, 9.885, 4.698], [7.351, 12.342, 10.62], [5.094, 13.641, 1.149], [10.071, 6.519, 12.415], [8.565, 9.611, 7.792], [0.446, 7.603, 9.79], [0.039, 12.971, 11.875], [6.616, 9.075, 12.313], [9.437, 9.892, 12.185]]}}, "structure_relaxed_by_dft": {"cubic_cell_side_angstrom": 15.276, "positions_angstrom": {"Ga": [[4.01, 2.857, 3.327], [4.186, 14.504, 3.958], [7.913, 15.1, 4.286], [14.898, 9.015, 3.819], [5.111, 1.821, 6.726], [11.972, 7.571, 2.782], [13.195, 5.471, 7.19], [11.828, 9.442, 6.035]], "Se": [[11.538, 7.248, 7.095], [10.829, 5.516, 2.387], [5.896, 14.924, 5.66], [1.614, 14.073, 1.149], [2.631, 0.937, 3.571], [6.069, 1.926, 10.72], [7.263, 0.117, 13.757], [12.138, 0.545, 10.439], [14.448, 10.44, 1.888], [14.21, 10.03, 5.969], [10.741, 9.277, 3.896], [2.751, 12.645, 4.514], [14.046, 6.824, 3.604], [10.657, 11.065, 7.336], [5.346, 3.611, 5.183]], "Te": [[10.414, 10.949, 0.968], [14.633, 15.108, 0.745], [7.804, 12.985, 2.743], [9.59, 11.906, 13.775], [9.64, 3.865, 6.113], [2.928, 1.977, 15.093], [8.796, 0.181, 8.096], [9.295, 7.514, 14.565], [6.876, 6.794, 3.558], [1.569, 3.433, 7.286], [6.528, 3.133, 8.551], [15.208, 2.324, 14.767], [12.707, 8.729, 9.621], [11.778, 0.273, 13.068], [7.014, 6.47, 10.231], [9.292, 6.499, 5.264], [3.467, 11.509, 11.48], [13.811, 0.405, 4.129], [3.026, 13.679, 9.736], [11.48, 13.68, 9.244], [12.434, 12.877, 13.188], [13.024, 9.476, 12.289], [7.952, 8.908, 1.978], [4.225, 6.331, 1.211], [14.153, 5.178, 12.443], [4.23, 11.091, 1.583], [9.997, 14.584, 5.713], [2.289, 4.85, 3.079], [0.534, 9.091, 12.549], [5.733, 13.348, 12.773], [11.862, 13.819, 3.159], [13.904, 12.275, 9.31], [10.106, 7.172, 10.166], [13.047, 1.454, 6.65], [6.876, 13.526, 8.553], [3.136, 3.785, 11.127], [5.676, 2.586, 1.289], [6.129, 9.788, 0.039], [14.131, 12.583, 5.061], [2.971, 0.275, 11.829], [0.394, 3.322, 4.75], [14.857, 4.422, 1.41], [7.932, 5.209, 0.242], [4.138, 7.479, 12.867], [0.017, 13.631, 7.4], [6.155, 7.594, 7.755], [10.692, 15.018, 0.846], [3.208, 6.511, 10.444], [0.261, 6.547, 6.984], [12.21, 4.833, 0.271], [12.415, 3.773, 5.19], [4.034, 11.637, 6.472], [7.889, 10.72, 5.658], [2.117, 9.97, 7.826], [0.428, 6.762, 14.072], [12.653, 9.154, 0.586], [12.661, 3.908, 9.242], [2.804, 0.93, 7.536], [9.625, 3.29, 12.142], [2.193, 8.776, 4.152], [3.554, 4.431, 13.998], [10.129, 2.254, 1.653], [2.432, 8.468, 1.401], [8.298, 0.731, 11.548], [7.168, 4.23, 13.11], [1.92, 12.386, 14.416], [0.079, 3.682, 10.225], [4.441, 9.65, 9.423], [7.804, 2.337, 3.284], [0.247, 0.595, 11.607], [5.541, 9.391, 5.127], [7.544, 12.322, 10.928], [5.42, 13.783, 1.607], [10.84, 6.058, 12.7], [8.543, 9.456, 8.055], [0.286, 7.674, 9.6], [0.042, 13.099, 12.475], [6.583, 8.711, 11.825], [9.759, 9.633, 11.717]]}}, "run_times": ["melt and quench on a learned NEP in LAMMPS, and an anneal on PET-MAD-S 1.6, 6 runs (97 to 102 atoms): 1,160 to 1,408 s each on 4 vCPUs (AMD EPYC).", "r²SCAN+rVV10 relaxation in VASP, 6 runs (97 to 102 atoms): 1,852 to 3,514 s each on 16 vCPUs (AMD EPYC, Intel Xeon).", "a step, with no result, 4 runs: 119 to 138 s each on 16 vCPUs (AMD EPYC, Intel Xeon).", "r²SCAN+rVV10 elastic constants in VASP, 5 runs (97 to 102 atoms): 1,254 to 3,198 s each on 16 vCPUs (AMD EPYC, Intel Xeon).", "HSE06 levels in VASP, 4 runs (97 to 102 atoms): 217 to 295 s each on 16 vCPUs (AMD EPYC, Intel Xeon).", "r²SCAN optical spectrum in VASP, 4 runs (97 to 102 atoms): 570 to 1,236 s each on 16 vCPUs (AMD EPYC).", "r²SCAN+rVV10 elastic constants in VASP, with no result: 363 s on 16 vCPUs (AMD EPYC)."]}